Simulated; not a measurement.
{"formula": "Rb3Ba2NpS6", "space_group": "C2/m", "property": "electric field gradients and quadrupole couplings", "method": {"name": "r²SCAN+rVV10", "program": "dft", "known_error": "In our tests on 74 crystals, none a known magnet or with a U, 83 quadrupole couplings lay typically 10% from the measured ones, but small ones can be far off, and in four salts with nearly degenerate d orbitals Fe's Mössbauer splittings were mostly 1.6 to 3 times too large."}, "notes": ["The gradients are for atoms at rest. Vzz is the tensor's principal value of largest size. A coupling is the size of eQVzz/h, for the isotope's tabulated quadrupole moment Q (Stone, IAEA, INDC(NDS)-0833, 2021). A site's number counts its element's sites in the structure's order.", "Spin–orbit coupling is left out, which can move the gradients at and beside Np. In our tests it moved some heavy elements' by next to nothing, and Bi's in Bi₂Se₃ by over half.", "The gradients are those of the magnetic state, whose order, uneven filling of the orbitals or slight distortion can give a site a gradient or an asymmetry that the structure's symmetry forbids. Where it makes a site's atoms differ, the largest is given. An NQR line leaves out the hyperfine field of that order, which would split it.", "The remaining notes are on the crystal's structure and ground state.", "A partly filled 5f shell has several states in r²SCAN, and a calculation can end in one that is up to 0.1 eV per atom above the lowest, with another gap and another ranking of the magnetic orders.", "The ground state's moments on neptunium are the spins alone, without the orbital moments that spin–orbit coupling brings. The real moments on neptunium, and their order, may be quite different, or they may vanish.", "r²SCAN puts the filled 5f levels of neptunium too high and the empty ones too low, so the real gap may be much wider than r²SCAN's.", "r²SCAN+rVV10 can choose the wrong magnetic order, or give one to a crystal that really has none."], "caution": "The crystal's structure or ground state is in some doubt; see the notes after the results.", "values": {"sites": {"Rb1": {"Vzz_1e21_V_per_m2": -7.41, "asymmetry": 0.61, "Vzz_axis": "at 35° to its shortest bond (to S)", "isotope": "87Rb", "quadrupole_coupling_size_MHz": 23.9, "highest_NQR_line_MHz": 12.7}, "Rb2": {"Vzz_1e21_V_per_m2": -4.62, "asymmetry": 0.21, "Vzz_axis": "at 24° to its shortest bond (to S)", "isotope": "87Rb", "quadrupole_coupling_size_MHz": 14.9, "highest_NQR_line_MHz": 7.51}, "Ba": {"Vzz_1e21_V_per_m2": 7.95, "asymmetry": 0.07, "isotope": "137Ba", "quadrupole_coupling_size_MHz": 45.4, "highest_NQR_line_MHz": 22.7}, "Np": {"Vzz_1e21_V_per_m2": null}, "S1": {"Vzz_1e21_V_per_m2": 2.73, "asymmetry": 0.03, "isotope": "33S", "quadrupole_coupling_size_MHz": 4.59, "highest_NQR_line_MHz": 2.29}, "S2": {"Vzz_1e21_V_per_m2": 2.64, "asymmetry": 0.11, "isotope": "33S", "quadrupole_coupling_size_MHz": 4.43, "highest_NQR_line_MHz": 2.22}}}, "structure": {"cell": {"a": 7.627, "b": 13.172, "c": 7.959, "beta": 108.77}, "sites": [["Rb", "2a", 0, 0, 0], ["Rb", "4g", 0, 0.3272, 0], ["Ba", "4h", 0, 0.1665, 0.5], ["Np", "2d", 0, 0.5, 0.5], ["S", "4i", 0.2851, 0, 0.7025], ["S", "8j", 0.2115, 0.3565, 0.7032]], "relaxed_in": "r²SCAN+rVV10", "starting_structure": "a calculated one from the Alexandria database"}, "ground_state": {"method": "r²SCAN+rVV10", "program": "dft", "energy_above_hull_meV_per_atom": 17, "magnetic_order": "antiferromagnetic", "kind_of_order_is_decided_in_this_method": false}, "notes_on_the_results": {"notes": ["In 10²¹ V/m², Vzz comes out as +7.84 (asymmetry 0.03) at Np. That isn't given as a value, since the f shell may be partly filled, and this calculation can't be relied on for which of its orbitals are filled.", "The remaining notes are on the crystal's structure and ground state.", "The magnetic order is undecided, since the lowest states are too close to rank with confidence. The spins lie 7.6 Å or more apart and hardly couple, so they would be paramagnetic at all but the lowest temperatures.", "The gap depends on the order: in r²SCAN+rVV10 and on the same k-points, another state, with a net moment of 2.0 μB per formula unit, has a gap that is 0.07 eV narrower."]}, "run_times": {"this_property": ["r²SCAN+rVV10 single point with electric field gradients (24 atoms, 48 k-points, spin-polarised): 1.7 min on 16 vCPUs (Intel Xeon)."]}}